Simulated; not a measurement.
{"material": "ScIn₃ on N-terminated diamond(001)", "family": "contacts to diamond", "design": {"semiconductor": "diamond", "face": "(001)", "contact": "ScIn3", "termination": "N"}, "name": "ScIn₃ on N-terminated diamond(001)", "semiconductor": "diamond", "semiconductor_face": "(001)", "contact": "ScIn3", "contact_structure": "relaxed from COD 1539387", "contact_space_group": "Pm-3m", "spin": "none, so any magnetic order is left out", "terminating_element": "N", "segregated_element": null, "method": "Periodic cells of alternating semiconductor and contact, each with two interfaces and its own orientation of the contact, which takes the strain. The learned potential PET-MAD chose each cell's endings and arrangement. Our DFT code then relaxed all but the semiconductor's middle in r²SCAN (PAW, 480 eV). A barrier joins r²SCAN's Fermi level to the bulk's HSE06 band edges through the electrostatic potential in that middle, with spin–orbit coupling in the valence edge. It and the interface energy are means of the cell's two interfaces. The interface energy is against the bulk semiconductor and the strained contact, whose strain energy is the learned potential's, at the chemical potentials given, which are in the middle of any range that is left free, and against the pure element for any added atoms. That with no reservoir has each cell at the potentials that favour it least, of those that the two crystals allow. A relaxation has settled once its forces are under 0.12 eV/Å and the next step promises under 0.03 eV, or once they are under 0.35 eV/Å and two steps have gained under 0.03 eV.", "check_against_measurements": {"summary": "This method failed its comparison with measurements on such contacts. Against published hole barriers of 38 contacts on bare or terminated diamond, it was 0.62 eV off (root mean square), and 0.31 eV too high on average. The difference between two contacts or terminations was 0.66 eV off, which ties with the 0.67 eV of predicting none. Compounds and interface energies are unchecked. That comparison came before terminated faces were made to keep their order, and a rerun of most of those cases was no better. The calculated gap is 5.30 eV, against a measured 5.47 (as quoted by Baumann and Nemanich, Journal of Applied Physics 83, 2072, 1998). So these values are this method's, and aren't known to be a real contact's.", "properties": {}}, "notes": ["with one cell, the barrier is that of the arrangement found, and another search could give a different one", "every interface is clean and at 0 K; the search lets the outer 3 to 4 Å of each crystal mix, which for a reactive metal can take up most or all of the contact, as that may be only 11 Å thick", "the search is short and can miss the lowest arrangement, and the barriers have no image lowering or band bending", "the k-mesh is shifted to leave out the zone's centre, so states at a band's very edge aren't sampled; a negative barrier means that the Fermi level lies in the band, and its size is rough", "VASP supplied the band edges' small steps from the k-mesh to the true extrema, and the spin–orbit shift", "each face has one terminating atom for each of its outer atoms, and the search favoured arrangements that keep that layer on it under the contact"], "electron_barrier_eV": 3.36, "hole_barrier_eV": 1.93, "hse06_band_gap_eV": 5.3, "interface_energy_J_per_m2": 2.55, "interface_energy_with_no_reservoir_J_per_m2": 2.71, "values_are": "means over the cells", "cells_without_a_result": 0, "barrier_standard_error_eV": 0.17, "barrier_standard_error_is": "from the 0.17 eV by which such a contact's cells usually scatter", "chemical_potentials_against_the_elements_eV": {"C": 0.0, "Sc": -0.81, "In": -0.27}, "cells": [{"contact_face": "(110)", "contact_strains_percent": [3.0, -2.8], "area_angstrom2": 57.1, "formula": "C171In26N18Sc10", "electron_barrier_eV": 3.36, "hole_barrier_eV": 1.93, "interface_energy_J_per_m2": 2.55, "k_mesh": [4, 4, 1], "largest_force_eV_per_angstrom": 0.306, "relaxation_settled": true, "thickest_mixed_layer_angstrom": 0.0, "contact_atoms": 36, "contact_atoms_over_3.6_angstrom_from_the_semiconductors": 28, "structure_from_the_learned_potential": {"lattice_angstrom": [[-7.553, 0.0, 0.0], [-2.518, -7.553, 0.0], [-1.726, 0.474, 34.086]], "species": ["In", "In", "Sc", "Sc", "In", "In", "In", "In", "In", "In", "Sc", "Sc", "N", "N", "N", "N", "N", "N", "N", "N", "N", "C", "C", "C", "C", "C", "C", "C", "C", "C", "C", "C", "C", "C", "C", "C", "C", "C", "C", "C", "C", "C", "C", "C", "C", "C", "C", "C", "C", "C", "C", "C", "C", "C", "C", "C", "C", "C", "C", "C", "C", "C", "C", "C", "C", "C", "C", "C", "C", "C", "C", "C", "C", "C", "C", "C", "C", "C", "C", "C", "C", "C", "C", "C", "C", "C", "C", "C", "C", "C", "C", "C", "C", "C", "C", "C", "C", "C", "C", "C", "C", "C", "C", "C", "C", "C", "C", "C", "C", "C", "C", "C", "C", "C", "C", "C", "C", "C", "C", "C", "C", "C", "C", "C", "C", "C", "C", "C", "C", "C", "C", "C", "C", "C", "C", "C", "C", "C", "C", "C", "C", "C", "C", "C", "C", "C", "C", "C", "C", "C", "C", "C", "C", "C", "C", "C", "C", "C", "C", "C", "C", "C", "C", "C", "C", "C", "C", "C", "C", "C", "C", "C", "C", "C", "C", "C", "C", "C", "C", "C", "C", "C", "C", "C", "C", "C", "C", "C", "C", "C", "C", "C", "N", "N", "N", "N", "N", "N", "N", "N", "N", "Sc", "Sc", "In", "In", "In", "In", "In", "In", "Sc", "Sc", "In", "In", "In", "In", "In", "In", "Sc", "Sc", "In", "In", "In", "In", "In", "In"], "cartesian_positions_angstrom": [[-2.033, -4.903, -14.89], [-4.585, -1.141, -14.796], [-4.561, -6.845, -14.895], [-7.082, -2.97, -14.9], [-2.074, -2.236, -13.376], [-7.025, -5.882, -13.347], [-4.595, -4.058, -13.363], [-7.046, 0.013, -13.262], [-4.808, -7.159, -11.661], [-7.219, -2.439, -11.603], [-8.844, -5.228, -10.976], [-3.803, -2.516, -10.91], [-7.57, -3.81, -9.768], [-2.521, -1.233, -9.761], [-7.537, -1.236, -9.738], [-2.512, -3.799, -9.748], [-7.564, -6.296, -9.727], [-5.022, -1.255, -9.728], [-5.02, -3.777, -9.722], [-5.02, -6.216, -9.722], [-2.511, -6.308, -9.711], [-1.247, -1.247, -8.944], [-6.296, -6.274, -8.936], [-6.284, -3.782, -8.939], [-6.285, -1.254, -8.93], [-3.765, -6.288, -8.918], [-1.269, -3.754, -8.905], [-3.776, -1.229, -8.884], [-3.773, -3.804, -8.88], [-8.802, -6.313, -8.866], [-6.297, -2.522, -8.012], [-1.25, 0.003, -8.008], [-6.293, -5.024, -8.013], [-1.265, -2.504, -8.012], [-6.296, -7.532, -8.0], [-6.287, -0.012, -7.987], [-3.772, -5.045, -7.984], [-3.764, -2.517, -7.981], [-8.815, -5.029, -7.982], [-7.553, -2.517, -7.127], [-2.511, 0.011, -7.125], [-7.55, -5.033, -7.119], [-7.549, -0.004, -7.112], [-2.515, -2.508, -7.113], [-5.04, -5.036, -7.116], [-5.034, -2.519, -7.117], [-5.034, 0.003, -7.111], [-2.513, -5.032, -7.106], [-7.551, -3.775, -6.232], [-2.516, -6.292, -6.225], [-2.518, -1.25, -6.227], [-7.553, -6.295, -6.223], [-5.028, -6.287, -6.226], [-7.554, -1.265, -6.231], [-5.035, -1.258, -6.226], [-2.516, -3.769, -6.225], [-5.037, -3.776, -6.226], [-6.294, -3.779, -5.34], [-3.772, -6.286, -5.334], [-6.293, -1.256, -5.338], [-3.774, -3.768, -5.34], [-3.775, -1.257, -5.336], [-1.26, -1.259, -5.34], [-6.29, -6.296, -5.344], [-8.816, -6.295, -5.337], [-8.81, -3.773, -5.339], [-3.778, -7.551, -4.454], [-6.297, -5.039, -4.45], [-6.292, -2.518, -4.454], [-3.776, 0.004, -4.446], [-3.776, -5.025, -4.45], [-3.779, -2.514, -4.448], [-6.295, 0.002, -4.447], [-1.257, -2.516, -4.449], [-8.811, -5.035, -4.448], [-2.518, -5.036, -3.561], [-2.518, -2.518, -3.561], [-7.553, -5.036, -3.561], [-7.553, -2.518, -3.561], [-7.553, 0.0, -3.561], [-5.036, -5.036, -3.561], [-5.036, -2.518, -3.561], [-5.036, 0.0, -3.561], [-2.518, 0.0, -3.561], [-2.518, -3.777, -2.67], [-2.518, -1.259, -2.67], [-7.553, -3.777, -2.67], [-7.553, -1.259, -2.67], [-2.518, -6.294, -2.67], [-5.036, -3.777, -2.67], [-5.036, -1.259, -2.67], [-7.553, -6.294, -2.67], [-5.036, -6.294, -2.67], [-8.812, -6.294, -1.78], [-1.259, -3.777, -1.78], [-6.294, -6.294, -1.78], [-6.294, -3.777, -1.78], [-6.294, -1.259, -1.78], [-3.777, -6.294, -1.78], [-3.777, -3.777, -1.78], [-3.777, -1.259, -1.78], [-1.259, -1.259, -1.78], [-8.812, -5.036, -0.89], [-1.259, -2.518, -0.89], [-6.294, -5.036, -0.89], [-6.294, -2.518, -0.89], [-6.294, 0.0, -0.89], [-3.777, -5.036, -0.89], [-3.777, -2.518, -0.89], [-3.777, 0.0, -0.89], [-1.259, 0.0, -0.89], [-7.553, -7.553, 0.0], [-7.553, -5.036, 0.0], [-5.036, -7.553, 0.0], [-5.036, -5.036, 0.0], [-5.036, -2.518, 0.0], [-2.518, -7.553, 0.0], [-2.518, -5.036, 0.0], [-2.518, -2.518, 0.0], [-7.553, -2.518, 0.0], [-7.553, -6.294, 0.89], [-7.553, -3.777, 0.89], [-5.036, -6.294, 0.89], [-5.036, -3.777, 0.89], [-5.036, -1.259, 0.89], [-2.518, -6.294, 0.89], [-2.518, -3.777, 0.89], [-2.518, -1.259, 0.89], [-7.553, -1.259, 0.89], [-3.777, -1.259, 1.78], [-6.294, -6.294, 1.78], [-1.259, -1.259, 1.78], [-3.777, -6.294, 1.78], [-3.777, -3.777, 1.78], [-6.294, -1.259, 1.78], [-8.812, -6.294, 1.78], [-8.812, -3.777, 1.78], [-6.294, -3.777, 1.78], [-6.294, -7.553, 2.67], [-6.294, -5.036, 2.67], [-3.777, -7.553, 2.67], [-3.777, -5.036, 2.67], [-3.777, -2.518, 2.67], [-8.812, -7.553, 2.67], [-8.812, -5.036, 2.67], [-1.259, -2.518, 2.67], [-6.294, -2.518, 2.67], [-2.518, -2.518, 3.561], [-2.518, 0.0, 3.561], [-7.553, -2.518, 3.561], [-2.518, -7.553, 3.561], [-2.518, -5.036, 3.561], [-5.036, -2.518, 3.561], [-7.553, -7.553, 3.561], [-7.553, -5.036, 3.561], [-5.036, -5.036, 3.561], [-2.523, -6.296, 4.453], [-2.519, -3.776, 4.45], [-5.038, -3.778, 4.452], [-7.558, -3.782, 4.448], [-5.035, -1.257, 4.447], [-7.553, -6.296, 4.457], [-2.516, -1.257, 4.447], [-7.558, -1.256, 4.446], [-5.033, -6.291, 4.447], [-3.781, -3.766, 5.337], [-8.811, -3.775, 5.338], [-3.782, -6.293, 5.339], [-3.773, -1.256, 5.339], [-6.294, -1.257, 5.333], [-6.304, -3.775, 5.342], [-8.812, -6.296, 5.338], [-1.262, -1.262, 5.342], [-6.289, -6.287, 5.346], [-3.782, -5.032, 6.206], [-1.255, -2.516, 6.217], [-6.298, -0.001, 6.21], [-8.805, -5.033, 6.225], [-3.788, -2.51, 6.225], [-6.284, -7.548, 6.233], [-1.267, 0.0, 6.222], [-6.29, -2.515, 6.22], [-6.307, -5.028, 6.234], [-2.548, -7.547, 7.108], [-5.058, -5.018, 7.115], [-2.496, -5.039, 7.113], [-5.02, -0.007, 7.115], [-7.533, -2.526, 7.125], [-2.537, -2.505, 7.118], [-2.502, -0.016, 7.17], [-7.567, -5.015, 7.172], [-5.039, -2.512, 7.175], [-2.537, -3.76, 7.947], [-7.556, -1.265, 7.953], [-2.527, -1.286, 7.955], [-2.526, -6.295, 7.949], [-5.045, -1.237, 7.96], [-7.546, -3.746, 7.965], [-5.037, -3.789, 7.958], [-5.015, -6.265, 7.969], [-7.589, -6.316, 7.974], [-6.368, -0.053, 9.225], [-3.716, -4.972, 9.233], [-1.263, -2.525, 9.582], [-6.297, -6.306, 9.851], [-3.845, -1.641, 11.129], [-6.237, -3.441, 11.147], [-3.741, -7.338, 11.318], [-8.858, -5.276, 11.319], [-1.253, -2.533, 12.791], [-6.294, -6.313, 12.842], [-6.269, -0.626, 12.777], [-3.804, -4.435, 12.789], [-3.779, -1.605, 14.358], [-8.819, -5.368, 14.412], [-3.765, -7.256, 14.414], [-6.294, -3.46, 14.379], [-6.288, -0.646, 15.989], [-3.772, -4.414, 15.991], [-1.26, -2.545, 16.005], [-6.281, -6.298, 16.007], [-3.757, -7.264, 17.628], [-6.295, -3.476, 17.601], [-8.819, -5.4, 17.624], [-3.805, -1.584, 17.584]]}, "structure_relaxed_in_r2scan": {"lattice_angstrom": [[-7.553, 0.0, 0.0], [-2.518, -7.553, 0.0], [-1.701, 0.365, 34.12]], "species": ["In", "In", "Sc", "Sc", "In", "In", "In", "In", "In", "In", "Sc", "Sc", "N", "N", "N", "N", "N", "N", "N", "N", "N", "C", "C", "C", "C", "C", "C", "C", "C", "C", "C", "C", "C", "C", "C", "C", "C", "C", "C", "C", "C", "C", "C", "C", "C", "C", "C", "C", "C", "C", "C", "C", "C", "C", "C", "C", "C", "C", "C", "C", "C", "C", "C", "C", "C", "C", "C", "C", "C", "C", "C", "C", "C", "C", "C", "C", "C", "C", "C", "C", "C", "C", "C", "C", "C", "C", "C", "C", "C", "C", "C", "C", "C", "C", "C", "C", "C", "C", "C", "C", "C", "C", "C", "C", "C", "C", "C", "C", "C", "C", "C", "C", "C", "C", "C", "C", "C", "C", "C", "C", "C", "C", "C", "C", "C", "C", "C", "C", "C", "C", "C", "C", "C", "C", "C", "C", "C", "C", "C", "C", "C", "C", "C", "C", "C", "C", "C", "C", "C", "C", "C", "C", "C", "C", "C", "C", "C", "C", "C", "C", "C", "C", "C", "C", "C", "C", "C", "C", "C", "C", "C", "C", "C", "C", "C", "C", "C", "C", "C", "C", "C", "C", "C", "C", "C", "C", "C", "C", "C", "C", "C", "C", "N", "N", "N", "N", "N", "N", "N", "N", "N", "Sc", "Sc", "In", "In", "In", "In", "In", "In", "Sc", "Sc", "In", "In", "In", "In", "In", "In", "Sc", "Sc", "In", "In", "In", "In", "In", "In"], "cartesian_positions_angstrom": [[-2.082, -4.786, -14.966], [-4.612, -1.006, -14.897], [-4.596, -6.698, -14.907], [-7.115, -2.848, -14.889], [-2.142, -2.128, -13.391], [-7.056, -5.754, -13.409], [-4.665, -3.916, -13.381], [-7.014, 0.12, -13.294], [-4.81, -7.028, -11.73], [-7.259, -2.385, -11.628], [-8.834, -5.23, -10.99], [-3.788, -2.489, -10.938], [-7.581, -3.808, -9.789], [-2.532, -1.223, -9.768], [-7.543, -1.231, -9.756], [-2.52, -3.789, -9.772], [-7.574, -6.317, -9.739], [-5.021, -1.257, -9.739], [-5.018, -3.777, -9.75], [-5.026, -6.222, -9.734], [-2.509, -6.317, -9.736], [-1.254, -1.249, -8.962], [-6.304, -6.286, -8.956], [-6.288, -3.785, -8.965], [-6.29, -1.258, -8.952], [-3.77, -6.285, -8.938], [-1.272, -3.749, -8.924], [-3.774, -1.228, -8.9], [-3.779, -3.805, -8.901], [-8.81, -6.326, -8.888], [-6.294, -2.521, -8.034], [-1.256, 0.004, -8.028], [-6.299, -5.031, -8.034], [-1.264, -2.505, -8.028], [-6.298, -7.538, -8.013], [-6.291, -0.016, -8.008], [-3.771, -5.044, -8.004], [-3.772, -2.517, -7.997], [-8.819, -5.032, -8.004], [-7.555, -2.518, -7.146], [-2.516, 0.009, -7.138], [-7.554, -5.031, -7.139], [-7.55, -0.005, -7.131], [-2.514, -2.514, -7.127], [-5.038, -5.037, -7.138], [-5.038, -2.523, -7.132], [-5.036, 0.004, -7.125], [-2.519, -5.035, -7.122], [-7.555, -3.776, -6.239], [-2.514, -6.294, -6.233], [-2.519, -1.253, -6.241], [-7.552, -6.289, -6.233], [-5.028, -6.291, -6.238], [-7.556, -1.263, -6.241], [-5.035, -1.258, -6.24], [-2.514, -3.775, -6.236], [-5.034, -3.781, -6.239], [-6.293, -3.776, -5.348], [-3.772, -6.295, -5.341], [-6.294, -1.257, -5.352], [-3.772, -3.773, -5.346], [-3.778, -1.259, -5.35], [-1.261, -1.259, -5.348], [-6.288, -6.292, -5.347], [-8.81, -6.295, -5.341], [-8.814, -3.776, -5.343], [-3.777, -7.555, -4.452], [-6.296, -5.035, -4.452], [-6.294, -2.515, -4.456], [-3.776, 0.0, -4.454], [-3.777, -5.033, -4.453], [-3.778, -2.515, -4.452], [-6.295, -0.002, -4.452], [-1.258, -2.517, -4.453], [-8.81, -5.034, -4.451], [-2.518, -5.036, -3.561], [-2.518, -2.518, -3.561], [-7.553, -5.036, -3.561], [-7.553, -2.518, -3.561], [-7.553, 0.0, -3.561], [-5.036, -5.036, -3.561], [-5.036, -2.518, -3.561], [-5.036, 0.0, -3.561], [-2.518, 0.0, -3.561], [-2.518, -3.777, -2.67], [-2.518, -1.259, -2.67], [-7.553, -3.777, -2.67], [-7.553, -1.259, -2.67], [-2.518, -6.294, -2.67], [-5.036, -3.777, -2.67], [-5.036, -1.259, -2.67], [-7.553, -6.294, -2.67], [-5.036, -6.294, -2.67], [-8.812, -6.294, -1.78], [-1.259, -3.777, -1.78], [-6.294, -6.294, -1.78], [-6.294, -3.777, -1.78], [-6.294, -1.259, -1.78], [-3.777, -6.294, -1.78], [-3.777, -3.777, -1.78], [-3.777, -1.259, -1.78], [-1.259, -1.259, -1.78], [-8.812, -5.036, -0.89], [-1.259, -2.518, -0.89], [-6.294, -5.036, -0.89], [-6.294, -2.518, -0.89], [-6.294, 0.0, -0.89], [-3.777, -5.036, -0.89], [-3.777, -2.518, -0.89], [-3.777, 0.0, -0.89], [-1.259, 0.0, -0.89], [-7.553, -7.553, 0.0], [-7.553, -5.036, 0.0], [-5.036, -7.553, 0.0], [-5.036, -5.036, 0.0], [-5.036, -2.518, 0.0], [-2.518, -7.553, 0.0], [-2.518, -5.036, 0.0], [-2.518, -2.518, 0.0], [-7.553, -2.518, 0.0], [-7.553, -6.294, 0.89], [-7.553, -3.777, 0.89], [-5.036, -6.294, 0.89], [-5.036, -3.777, 0.89], [-5.036, -1.259, 0.89], [-2.518, -6.294, 0.89], [-2.518, -3.777, 0.89], [-2.518, -1.259, 0.89], [-7.553, -1.259, 0.89], [-3.777, -1.259, 1.78], [-6.294, -6.294, 1.78], [-1.259, -1.259, 1.78], [-3.777, -6.294, 1.78], [-3.777, -3.777, 1.78], [-6.294, -1.259, 1.78], [-8.812, -6.294, 1.78], [-8.812, -3.777, 1.78], [-6.294, -3.777, 1.78], [-6.294, -7.553, 2.67], [-6.294, -5.036, 2.67], [-3.777, -7.553, 2.67], [-3.777, -5.036, 2.67], [-3.777, -2.518, 2.67], [-8.812, -7.553, 2.67], [-8.812, -5.036, 2.67], [-1.259, -2.518, 2.67], [-6.294, -2.518, 2.67], [-2.518, -2.518, 3.561], [-2.518, 0.0, 3.561], [-7.553, -2.518, 3.561], [-2.518, -7.553, 3.561], [-2.518, -5.036, 3.561], [-5.036, -2.518, 3.561], [-7.553, -7.553, 3.561], [-7.553, -5.036, 3.561], [-5.036, -5.036, 3.561], [-2.515, -6.295, 4.446], [-2.52, -3.778, 4.451], [-5.037, -3.778, 4.447], [-7.554, -3.777, 4.445], [-5.034, -1.259, 4.448], [-7.551, -6.295, 4.45], [-2.519, -1.259, 4.447], [-7.551, -1.257, 4.448], [-5.034, -6.293, 4.446], [-3.782, -3.773, 5.339], [-8.807, -3.772, 5.34], [-3.779, -6.289, 5.336], [-3.774, -1.26, 5.347], [-6.291, -1.259, 5.34], [-6.298, -3.774, 5.343], [-8.808, -6.3, 5.337], [-1.262, -1.264, 5.339], [-6.29, -6.294, 5.343], [-3.774, -5.032, 6.21], [-1.257, -2.518, 6.218], [-6.294, -0.001, 6.212], [-8.794, -5.036, 6.221], [-3.788, -2.522, 6.231], [-6.287, -7.552, 6.232], [-1.272, 0.0, 6.22], [-6.283, -2.513, 6.23], [-6.301, -5.035, 6.231], [-2.551, -7.559, 7.105], [-5.054, -5.011, 7.116], [-2.481, -5.028, 7.105], [-5.016, -0.017, 7.116], [-7.535, -2.523, 7.138], [-2.535, -2.512, 7.134], [-2.507, -0.01, 7.166], [-7.561, -5.022, 7.169], [-5.036, -2.515, 7.186], [-2.517, -3.772, 7.952], [-7.552, -1.26, 7.952], [-2.524, -1.291, 7.956], [-2.523, -6.292, 7.952], [-5.041, -1.24, 7.962], [-7.552, -3.742, 7.964], [-5.037, -3.789, 7.965], [-5.002, -6.248, 7.977], [-7.584, -6.337, 7.98], [-6.368, -0.021, 9.225], [-3.712, -5.007, 9.225], [-1.257, -2.52, 9.636], [-6.295, -6.305, 9.797], [-3.864, -1.597, 11.084], [-6.206, -3.447, 11.108], [-3.718, -7.322, 11.298], [-8.857, -5.268, 11.298], [-1.254, -2.521, 12.707], [-6.283, -6.305, 12.746], [-6.288, -0.642, 12.803], [-3.771, -4.408, 12.81], [-3.783, -1.591, 14.342], [-8.81, -5.374, 14.401], [-3.771, -7.235, 14.41], [-6.291, -3.45, 14.357], [-6.294, -0.637, 15.993], [-3.775, -4.401, 15.98], [-1.26, -2.532, 15.988], [-6.282, -6.29, 15.97], [-3.764, -7.244, 17.615], [-6.304, -3.458, 17.575], [-8.814, -5.372, 17.589], [-3.795, -1.576, 17.571]]}}], "notes_on_the_results": {"notes": ["the search could add or remove atoms at the chemical potentials given, as if from a reservoir, and the interface energy includes what that gained; had the two crystals been their only source, with pure elements left over, the same cells would give 2.71 J/m², or less if those elements reacted in turn"]}, "run_times": ["structure search with the learned potential PET-MAD (225 atoms): 1,503 s on 16 vCPUs (AMD EPYC).", "r²SCAN relaxation in our DFT code (225 atoms): 241 s on 16 vCPUs (AMD EPYC).", "r²SCAN single point in our DFT code (225 atoms): 553 s on 16 vCPUs (AMD EPYC)."]}